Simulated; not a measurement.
{"material": "amorphous SiO₂/largely crystalline HfO₂ with an oxide layer of 75% Yb and 25% Mg", "family": "dipole layers between amorphous silica and largely crystalline hafnia", "design": {"dopant": "Mg", "codopant": "Yb", "share": 75}, "added_cations_1e14_per_cm2": {"Mg": 1.81, "Yb": 5.44}, "method": "Learned potentials made this structure. NEP89 quenched the two films, and PET-MAD relaxed them, and then, with every mass set to 25 u, melted the middle of the stack at 5000 K, held it at 3200 K for 4.5 ps, cooled it to 1400 K in 9 ps and then to 100 K, and relaxed it. r²SCAN in VASP at 420 eV (PAW, Γ point, dipole correction) then relaxed it for up to 12 steps, towards 0.12 eV/Å. Atoms tagged 0 stayed where the potentials put them, and those tagged 2 moved as one body. A threshold shift is the vacuum step of a blank, which is the same stack with a layer of HfO₂, less this stack's. The learned potential is poor for open 4f shells, so it melted Lu in place of Yb, and only the DFT relaxation tells the two apart. There Yb is trivalent, with its 4f electrons held in the core, so their levels are left out of the gap. Our DFT code has no PAW file of Eu, Gd or Yb with 4f in the core, so VASP calculated these cells. The undoped ones are our DFT code's.", "check_against_measurements": "This method missed its check: for six elements, differences between mean shifts were 0.32 V off, where 0.25 was allowed and predicting no change gives 0.44. That supports a large change's direction, and not its size. The other quantities are unchecked. No measured shift was compared for Yb.", "limits": "There is no silicon channel, gate metal or fixed charge, and the layer was put at the interface by hand. The potentials have no explicit long-range electrostatics. PET-MAD's energies favour large dipoles more than r²SCAN's do, so it probably exaggerates differences between layers. The slab's free faces can set its gap. The melt's height is fixed by an assumed volume for each oxide, which the added thickness mostly repeats.", "note": "This is one small glass. Its step scatters from glass to glass by 0.6 to 1.2 V, depending on the layer, so only the mean of many is a prediction. A state's shares are of its weight inside VASP's PAW spheres, and another division would give other shares.", "zero_of_the_shifts": "The blank only adds HfO₂ to HfO₂, which should shift nothing, yet its vacuum step lies 0.26 ± 0.05 V from that of the stack with no layer, for an unknown cause. So the zero of these shifts is unsure by about that much, and those from the blank were mostly more negative than the measured ones.", "threshold_shift_of_all_cells_V": {"mean": -0.277, "standard_error": 0.067, "cells": 126, "mean_from_the_stack_with_no_layer": -0.003}, "r2SCAN": {"vacuum_step_hafnia_less_silica_eV": -1.8, "slab_gap_eV": 3.532, "highest_filled_state_shares": {"O": 0.94, "Si": 0.0, "Hf": 0.0, "Yb": 0.05, "Mg": 0.0}, "lowest_empty_state_shares": {"O": 0.15, "Si": 0.0, "Hf": 0.85, "Yb": 0.0, "Mg": 0.0}, "threshold_shift_V": 0.825, "largest_force_left_eV_per_angstrom": 0.341, "dopants": {"Mg": {"effective_coordination_number": 4.29, "oxygen_bond_angstrom": 2.001, "share_of_its_oxygens_on_Si": 0.78, "share_of_its_oxygens_on_Hf": 0.11}, "Yb": {"effective_coordination_number": 5.36, "oxygen_bond_angstrom": 2.206, "share_of_its_oxygens_on_Si": 0.55, "share_of_its_oxygens_on_Hf": 0.58}}, "Si_O_Si_bridges": 40, "oxygens_on_one_Si": 17, "O_O_bonds": 0}, "structure_from_the_learned_potentials": {"cell_angstrom": [10.5, 10.5, 29.0], "elements": "O O O O O O Si O Si Si Si O O O O O Si Si Si O O O O O O Si Si Si O O O Si O O O O Si O O O O Si O O O O Si Si O O Si Si O O Si O O O O O Si Si Si Si O O O Si O O O Si O O Hf O O Hf O Hf O O O Hf O Hf O O O O Hf O Hf Hf Hf Hf O O O O O O Hf O O O Hf O Hf O O O O Hf O O Hf Hf O O O Hf O O Hf O Hf O O O Hf Hf O O O Hf Hf O O O O Hf O O Yb O Mg Yb O O O Yb O O O O O Yb Mg Yb O O Yb", "tags": "1011100110110100010100100110001000010111100100001000111100111110010101012111221222212211122121112112112221111211222212122112211221112212211122211111111111111111111", "positions_angstrom": [[7.713, 2.528, 10.0], [5.072, 6.774, 6.586], [4.453, 7.17, 9.924], [7.881, 4.613, 11.574], [0.415, 8.857, 12.697], [7.881, 7.636, 6.249], [1.552, 8.604, 6.592], [5.474, 9.567, 10.16], [3.267, 6.012, 9.794], [4.148, 9.952, 6.424], [10.312, 4.153, 14.583], [3.565, 9.024, 11.997], [2.979, 3.093, 6.494], [4.371, 4.746, 15.963], [3.766, 5.393, 8.316], [9.77, 1.144, 8.681], [4.413, 2.364, 6.725], [7.151, 9.68, 11.084], [8.202, 1.289, 9.085], [3.585, 5.087, 11.094], [1.189, 4.68, 8.075], [5.832, 3.13, 6.417], [3.707, 0.747, 10.462], [2.469, 7.542, 7.456], [9.342, 5.638, 5.528], [4.48, 10.293, 11.592], [4.396, 4.319, 12.267], [9.357, 4.074, 5.975], [6.7, 7.83, 8.441], [0.802, 9.751, 7.455], [1.657, 6.38, 9.741], [0.252, 5.694, 8.936], [4.373, 0.968, 5.877], [9.897, 6.681, 7.936], [2.63, 5.498, 5.993], [7.033, 8.022, 10.991], [3.447, 0.871, 8.878], [8.675, 9.821, 12.029], [0.403, 9.904, 10.117], [5.536, 3.391, 11.5], [9.454, 6.643, 12.165], [7.42, 2.819, 6.697], [1.883, 1.278, 8.695], [4.861, 9.038, 16.155], [0.444, 3.66, 5.887], [4.423, 2.023, 8.313], [1.805, 4.212, 6.618], [0.62, 0.262, 8.694], [6.162, 10.437, 12.168], [3.784, 10.035, 8.017], [9.432, 7.019, 6.396], [6.34, 7.835, 6.863], [5.261, 5.274, 13.366], [9.981, 4.987, 10.161], [5.82, 7.998, 9.834], [4.046, 0.745, 12.995], [8.34, 2.939, 5.289], [7.462, 1.465, 7.63], [0.64, 10.084, 18.13], [3.444, 3.489, 13.234], [5.568, 4.635, 14.824], [9.413, 5.169, 11.712], [3.674, 10.152, 16.247], [3.541, 6.37, 7.041], [8.438, 3.956, 7.373], [7.814, 10.418, 9.798], [2.795, 9.296, 5.719], [7.148, 3.216, 11.358], [5.598, 9.187, 6.299], [0.32, 0.825, 12.415], [0.24, 7.899, 5.852], [10.363, 9.946, 11.649], [7.755, 3.111, 21.693], [6.951, 5.026, 15.594], [2.309, 6.602, 19.567], [3.396, 10.012, 17.933], [7.754, 10.112, 21.694], [3.916, 1.358, 22.19], [0.805, 2.888, 18.041], [1.25, 6.606, 23.285], [7.798, 1.36, 23.65], [10.282, 6.608, 21.892], [10.282, 3.108, 21.894], [7.479, 3.22, 19.552], [2.545, 4.857, 23.662], [1.251, 3.106, 23.286], [0.978, 6.674, 17.983], [1.152, 8.302, 19.904], [6.328, 1.486, 19.826], [7.798, 4.859, 23.648], [6.505, 3.106, 23.28], [3.672, 8.412, 19.981], [9.168, 4.858, 22.178], [2.161, 3.071, 19.613], [4.692, 4.743, 18.119], [7.418, 10.224, 19.6], [0.104, 1.357, 23.706], [1.184, 4.847, 19.79], [9.302, 2.879, 14.966], [5.358, 1.356, 23.711], [8.706, 3.005, 17.942], [5.726, 3.0, 14.725], [1.251, 10.106, 23.286], [0.104, 4.858, 23.708], [2.504, 6.61, 21.704], [6.347, 8.363, 19.785], [10.223, 8.236, 18.27], [8.829, 4.807, 20.035], [4.822, 1.424, 18.361], [10.281, 10.107, 21.895], [3.692, 4.787, 19.964], [3.614, 1.317, 19.98], [5.029, 10.107, 21.898], [6.505, 6.606, 23.279], [2.545, 1.36, 23.663], [5.358, 8.356, 23.711], [4.95, 8.363, 18.239], [9.168, 1.357, 22.178], [8.862, 1.411, 20.083], [2.503, 3.112, 21.703], [7.756, 6.611, 21.693], [7.547, 6.698, 19.529], [1.076, 1.296, 19.968], [2.546, 8.359, 23.66], [3.917, 8.357, 22.189], [8.495, 0.07, 17.919], [8.196, 6.662, 16.038], [5.358, 4.857, 23.711], [7.797, 8.358, 23.648], [1.258, 3.718, 15.104], [2.145, 10.033, 19.634], [10.113, 1.323, 18.499], [0.104, 8.356, 23.708], [5.029, 3.107, 21.898], [6.626, 7.367, 17.444], [6.505, 10.106, 23.28], [9.169, 8.357, 22.178], [9.212, 8.435, 16.554], [3.48, 3.102, 18.017], [8.902, 8.407, 19.877], [5.029, 6.606, 21.897], [3.916, 4.856, 22.19], [2.503, 10.113, 21.704], [3.855, 6.607, 18.106], [2.253, 10.011, 13.238], [8.88, 6.418, 18.044], [8.993, 8.089, 13.14], [7.285, 9.54, 16.203], [7.516, 2.214, 12.577], [4.236, 1.2, 16.267], [10.124, 4.244, 12.936], [9.06, 1.348, 13.542], [7.709, 7.963, 14.635], [6.35, 5.039, 19.298], [7.496, 0.801, 15.029], [6.05, 3.017, 17.815], [9.724, 5.388, 15.523], [7.47, 2.756, 16.077], [5.83, 1.449, 13.478], [10.277, 4.79, 18.192], [2.409, 10.021, 15.313], [5.994, 10.23, 18.065], [3.191, 3.01, 15.216]]}, "structure_after_r2SCAN": {"cell_angstrom": [10.5, 10.5, 29.0], "elements": "O O O O O O Si O Si Si Si O O O O O Si Si Si O O O O O O Si Si Si O O O Si O O O O Si O O O O Si O O O O Si Si O O Si Si O O Si O O O O O Si Si Si Si O O O Si O O O Si O O Hf O O Hf O Hf O O O Hf O Hf O O O O Hf O Hf Hf Hf Hf O O O O O O Hf O O O Hf O Hf O O O O Hf O O Hf Hf O O O Hf O O Hf O Hf O O O Hf Hf O O O Hf Hf O O O O Hf O O Yb O Mg Yb O O O Yb O O O O O Yb Mg Yb O O Yb", "tags": "1011100110110100010100100110001000010111100100001000111100111110010101012111221222212211122121112112112221111211222212122112211221112212211122211111111111111111111", "positions_angstrom": [[7.789, 2.539, 9.987], [5.072, 6.774, 6.586], [4.496, 7.087, 9.949], [7.785, 4.671, 11.428], [0.277, 8.66, 12.478], [7.881, 7.636, 6.249], [1.552, 8.604, 6.592], [5.488, 9.489, 10.137], [3.215, 6.034, 9.759], [4.148, 9.952, 6.424], [10.325, 3.948, 14.422], [3.542, 8.908, 11.856], [2.979, 3.093, 6.494], [4.354, 4.812, 15.656], [3.766, 5.393, 8.316], [9.77, 1.144, 8.681], [4.413, 2.364, 6.725], [7.082, 9.694, 11.004], [8.202, 1.289, 9.085], [3.372, 5.071, 11.033], [1.189, 4.68, 8.075], [5.832, 3.13, 6.417], [3.734, 0.715, 10.454], [2.469, 7.542, 7.456], [9.342, 5.638, 5.528], [4.436, 10.226, 11.583], [4.34, 4.272, 12.034], [9.357, 4.074, 5.975], [6.7, 7.83, 8.441], [0.802, 9.751, 7.455], [1.617, 6.446, 9.684], [0.252, 5.694, 8.936], [4.373, 0.968, 5.877], [9.897, 6.681, 7.936], [2.63, 5.498, 5.993], [7.102, 8.006, 10.99], [3.447, 0.871, 8.878], [8.627, 9.883, 11.919], [0.379, 9.842, 10.044], [5.441, 3.509, 11.071], [9.503, 6.282, 12.568], [7.42, 2.819, 6.697], [1.883, 1.278, 8.695], [4.916, 8.938, 15.791], [0.444, 3.66, 5.887], [4.423, 2.023, 8.313], [1.805, 4.212, 6.618], [0.62, 0.262, 8.694], [6.106, 10.408, 12.121], [3.784, 10.035, 8.017], [9.432, 7.019, 6.396], [6.34, 7.835, 6.863], [5.26, 5.224, 13.072], [9.98, 5.024, 10.182], [5.844, 7.923, 9.838], [3.96, 0.572, 13.012], [8.34, 2.939, 5.289], [7.462, 1.465, 7.63], [0.676, 10.068, 17.691], [3.505, 3.35, 13.01], [5.545, 4.616, 14.541], [9.353, 5.003, 11.706], [3.716, 10.03, 15.898], [3.541, 6.37, 7.041], [8.438, 3.956, 7.373], [7.758, 10.411, 9.724], [2.795, 9.296, 5.719], [7.026, 3.279, 11.215], [5.598, 9.187, 6.299], [0.353, 0.692, 12.339], [0.24, 7.899, 5.852], [10.306, 9.869, 11.55], [7.778, 3.088, 21.217], [6.977, 4.973, 15.246], [2.329, 6.587, 19.097], [3.476, 9.952, 17.582], [7.777, 10.09, 21.218], [3.939, 1.335, 21.714], [0.853, 2.847, 17.576], [1.274, 6.584, 22.809], [7.822, 1.337, 23.174], [10.306, 6.586, 21.415], [10.305, 3.086, 21.417], [7.507, 3.218, 19.134], [2.569, 4.834, 23.185], [1.274, 3.084, 22.81], [1.043, 6.681, 17.496], [1.174, 8.271, 19.439], [6.377, 1.447, 19.39], [7.821, 4.836, 23.172], [6.528, 3.083, 22.804], [3.691, 8.385, 19.563], [9.191, 4.835, 21.702], [2.195, 3.038, 19.139], [4.735, 4.718, 17.737], [7.481, 10.199, 19.148], [0.128, 1.334, 23.23], [1.25, 4.824, 19.275], [9.478, 2.598, 14.903], [5.382, 1.333, 23.235], [8.736, 3.003, 17.566], [5.638, 2.979, 14.558], [1.274, 10.083, 22.81], [0.127, 4.836, 23.231], [2.528, 6.588, 21.228], [6.391, 8.335, 19.377], [10.275, 8.213, 17.793], [8.86, 4.794, 19.591], [4.88, 1.372, 17.956], [10.304, 10.084, 21.419], [3.73, 4.729, 19.528], [3.638, 1.294, 19.54], [5.052, 10.084, 21.422], [6.528, 6.583, 22.803], [2.569, 1.338, 23.186], [5.381, 8.333, 23.235], [5.003, 8.311, 17.869], [9.192, 1.335, 21.702], [8.909, 1.36, 19.626], [2.526, 3.089, 21.227], [7.779, 6.588, 21.217], [7.601, 6.682, 19.079], [1.102, 1.279, 19.507], [2.569, 8.337, 23.184], [3.941, 8.334, 21.712], [8.544, 0.059, 17.455], [8.195, 6.619, 15.662], [5.381, 4.834, 23.235], [7.82, 8.336, 23.172], [1.344, 3.727, 14.802], [2.156, 10.007, 19.19], [10.153, 1.306, 18.039], [0.127, 8.333, 23.232], [5.052, 3.084, 21.422], [6.689, 7.288, 17.076], [6.528, 10.083, 22.804], [9.192, 8.334, 21.702], [9.253, 8.394, 16.08], [3.536, 3.045, 17.56], [8.94, 8.41, 19.407], [5.053, 6.583, 21.42], [3.939, 4.834, 21.714], [2.526, 10.09, 21.228], [3.912, 6.583, 17.732], [2.142, 9.773, 13.095], [8.958, 6.429, 17.629], [8.778, 7.96, 12.774], [7.312, 9.52, 15.798], [7.28, 2.322, 12.489], [4.284, 1.072, 15.878], [9.918, 3.791, 12.774], [9.02, 1.474, 13.19], [7.576, 7.908, 14.32], [6.402, 5.031, 18.87], [7.44, 0.822, 14.706], [6.08, 2.994, 17.45], [9.682, 5.147, 15.356], [7.495, 2.761, 15.76], [5.767, 1.323, 13.488], [10.322, 4.771, 17.684], [2.358, 9.785, 15.135], [6.051, 10.179, 17.653], [3.245, 2.919, 14.998]]}, "run_times": ["melt and quench of 2 cells with the learned potential PET-MAD, 64 runs (163 atoms): 2,110 to 5,695 s each on 4 vCPUs (AMD EPYC, Intel Xeon).", "r²SCAN relaxation in VASP, 128 runs (163 atoms): 940 to 15,876 s each on 16 vCPUs (AMD EPYC, Intel Xeon).", "HSE06 single point in VASP, 4 runs (163 atoms): 1,570 to 2,206 s each on 16 vCPUs (AMD EPYC)."]}